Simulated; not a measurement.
{"formula": "YbAuSb", "space_group": "P6_3mc", "property": "electric field gradients and quadrupole couplings", "method": {"name": "r²SCAN", "program": "dft", "known_error": "These runs use's own PAW data, which differ from the ground state's."}, "notes": ["The gradients are for atoms at rest. Vzz is the tensor's principal value of largest size. A coupling is the size of eQVzz/h, for the isotope's tabulated quadrupole moment Q (Stone, IAEA, INDC(NDS)-0833, 2021).", "Spin–orbit coupling is left out, which can move the gradients at and beside Yb, Au and Sb. In our tests it moved some heavy elements' by next to nothing, and Bi's in Bi₂Se₃ by over half.", "The remaining notes are on the crystal's structure and ground state.", "A real form can lie above another if it is made at high pressure or temperature. DFT can also misrank two forms, as r²SCAN puts rutile above anatase, and hcp Co above bcc.", "r²SCAN binds trivalent Yb too weakly, by about 0.6 eV for each Yb atom beyond its usual error, and divalent YbCl₂ by 0.4, in our tests against measurement."], "caution": "Some of these results are doubtful; see the notes after them.", "values": {"sites": {"Yb": {"Vzz_1e21_V_per_m2": null}, "Au": {"Vzz_1e21_V_per_m2": 11.1, "asymmetry": 0.0, "Vzz_axis": "along c", "isotope": "197Au", "quadrupole_coupling_size_MHz": 147, "highest_NQR_line_MHz": 73.3}, "Sb": {"Vzz_1e21_V_per_m2": -1.42, "asymmetry": 0.0, "isotope": "121Sb", "quadrupole_coupling_size_MHz": 18.7, "highest_NQR_line_MHz": 5.61}}}, "structure": {"cell": {"a": 4.67, "c": 7.652}, "sites": [["Yb", "2a", 0, 0, 0], ["Au", "2b", "1/3", "2/3", 0.1857], ["Sb", "2b", "1/3", "2/3", 0.7774]], "relaxed_in": "r²SCAN", "starting_structure": "a measured one from the Crystallography Open Database"}, "ground_state": {"method": "r²SCAN", "program": "dft", "energy_above_hull_meV_per_atom": 21, "magnetic_order": "none"}, "notes_on_the_results": {"notes": ["In 10²¹ V/m², Vzz comes out as +3.67 (asymmetry 0.00) at Yb. That isn't given as a value, since the f shell may be partly filled, and this calculation can't be relied on for which of its orbitals are filled.", "By Löwdin's projections in the DFT code, Au's d orbitals hold 9.65 electrons, and dxy + dx²−y² − (dxz + dyz)/2 − dz² is −0.06, with z along the axis of Vzz. These counts move charge from anions to cations, so they compare only between sites with like neighbours, and to about 0.03 electron. A positive imbalance makes Vzz more positive, but uneven p orbitals, which aren't counted, often outweigh it.", "The gradient at Au is less sure than the known error says. Those of linear gold(I) were 11 to 38% too small, and those of square-planar gold(III) up to 1.9 mm/s off, most of all where the measured one is near zero.", "At Sb, a coarser mesh of k-points may change the gradient by up to a quarter, or by 0.04 × 10²¹ V/m² where it is small.", "The remaining notes are on the crystal's structure and ground state.", "The crystal lies 21 meV per atom above another structure of this formula, one from OQMD in space group F-43m.", "r²SCAN puts ytterbium's filled 4f states too high, which often closes a gap. In that functional the crystal's electrons nearly fill whole bands, so the real one may well be a semiconductor.", "Spin–orbit coupling takes the ground state's density of states at the Fermi level from 0.15 to 0.25 per eV per atom."]}, "run_times": {"this_property": ["r²SCAN single point with electric field gradients (6 atoms, 3,300 k-points): 52 s on 4 vCPUs (Intel Xeon).", "r²SCAN single point with electric field gradients on a coarser k-mesh as a check (6 atoms, 1,764 k-points): 43 s on 4 vCPUs (Intel Xeon).", "r²SCAN single point (6 atoms, 847 k-points): 33 s on 4 vCPUs (AMD EPYC).", "Together these used 8.5 vCPU-minutes."]}}